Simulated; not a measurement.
{"formula": "CuPt3O8", "space_group": "R-3m", "property": "plasma frequency and Fermi velocity", "method": {"name": "r²SCAN+U+rVV10 (U = 3 eV on Cu)", "program": "The DFT code and BoltzTraP2 26.3.1", "known_error": "In our tests on 28 metals, its plasma frequencies missed the measured ones by 13% in the median and were mostly too high, most of all in the magnets Fe and FeSn, at 1.7 and 2.6 times the measured."}, "notes": ["These figures depend on the U, and this method can leave a real Mott insulator metallic.", "These are the figures of the magnetic order that is given, and can change much with that order.", "The remaining notes are on the crystal's structure and ground state.", "The ground state's two gaps alone don't show whether spin–orbit coupling has inverted the bands.", "r²SCAN+U+rVV10 can choose the wrong magnetic order, or give one to a crystal that really has none."], "caution": "Some of these results are doubtful; see the notes after them.", "values": {"plasma_frequency_eV": null, "rms_fermi_velocity_1e5_m_per_s": null, "resistivity_times_mean_free_path_1e-16_ohm_m2": null}, "structure": {"cell": {"a": 6.149, "c": 12.678}, "sites": [["Cu", "3a", 0, 0, 0], ["Pt", "9e", 0.5, 0, 0], ["O", "6c", 0, 0, 0.2569], ["O", "18h", 0.1637, 0.8363, 0.593]], "relaxed_in": "r²SCAN+U+rVV10 (U = 3 eV on Cu)", "starting_structure": "a calculated one from the Alexandria database"}, "ground_state": {"method": "r²SCAN+U+rVV10", "program": "dft", "energy_above_hull_meV_per_atom": 122, "magnetic_order": "antiferromagnetic"}, "notes_on_the_results": {"notes": ["BoltzTraP2 interpolated the bands from 14333 irreducible k-points. The sums over the Fermi surface are at 300 K, without spin–orbit coupling. The plasma frequency is Drude's, unscreened. All electrons are taken to have one mean free path λ, which isn't calculated. Correlations that make electrons heavier are left out. The figures below failed a check, so they are only a guide, and aren't given as values.", "The plasma frequency is 0.47 eV in the ab plane and 0.01 along c, with a root mean square of 0.38. The root-mean-square velocity is 3.03 × 10⁵ m/s. On their own k-mesh, these sums have 0.007 states per eV and atom at the Fermi level.", "The resistivity times λ is 712 × 10⁻¹⁶ Ω m² in the ab plane and over 100000 along c, with a harmonic mean of 1100. A product of over 999 isn't given as a value, since it is only rough, and the k-mesh's noise can make it far too low.", "With under 0.02 states per eV and atom at the Fermi level the sums are unsure, since the k-meshes may miss or misjudge such small pockets of carriers. The valence and conduction bands overlap by next to nothing, if at all, so the number of carriers depends strongly on the temperature.", "These figures aren't quite converged: between the two densest k-meshes that were used, the lowest, the middle and the highest plasma frequency differ by 0.00, 0.02 and 0.02 eV, and their root mean square by 3%.", "A plasma frequency under 0.2 eV may be mostly the k-mesh's noise.", "The remaining notes are on the crystal's structure and ground state.", "The crystal comes out as a metal with its U, which suits insulators: a U favours moments, and an order of charges or orbitals that would open a gap can be missed."]}, "run_times": {"this_property": ["r²SCAN+U+rVV10 single point with band energies, 65 runs (24 atoms, 200 k-points, spin-polarised): from 19 s (bands at 40 k-points) to 88 s (bands at 410 k-points) on 16 vCPUs (AMD EPYC), summing to 72 min.", "BoltzTraP2, band interpolation and Boltzmann transport, 5 runs (24 atoms, 12 bands): from 4 s (40 irreducible k-points) to 26 s (1,794 irreducible k-points) on 4 vCPUs (Intel Xeon), summing to 45 s.", "BoltzTraP2, band interpolation and Boltzmann transport, 2 runs (24 atoms, 12 bands): 2.0 min (5,538 irreducible k-points) and 17 min (14,333 irreducible k-points) on 32 vCPUs.", "Together these used 29 vCPU-hours."]}}